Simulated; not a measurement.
{"film": "amorphous In–Ga–Zn oxide (In:Ga:Zn = 3:1:2)", "defect": "one H in an oxygen vacancy", "method": "Plane-wave PAW DFT in VASP 6.6.1, with the potentials In_d, Ga_d_GW, Zn, O and H, at 450 eV, in a periodic amorphous cell of about 72 metal atoms, made self-consistent at the one k-point (¼, ¼, ¼). Each run begins with a rough one in PBEsol, which in a charged cell gives a BRMIX warning, as it starts from neutral atoms. Every run is a single point at a structure that r²SCAN relaxed in our DFT code, in a cell that a learned potential had quenched. A defect's structure is a minimum from a search about one site. It needn't be the lowest there, nor its charge the stable one. The cell has one defect for about 100 O, and a uniform background cancels any charge. Its O are matched to the perfect film's by the least movement, which also names any vacant site, and a distance from the defect is from the nearest of that site and its H. r²SCAN and LAK are meta-GGAs, and HSE06 is a screened hybrid. A shift is a core electron's binding energy, as XPS sees it, less its element's mean in the perfect cell. An initial-state shift has no hole, and is that of the depth of r²SCAN's 1s level, for the metals too. A shift with the hole comes from the cost in total energy of taking an electron from one atom's O 1s, In 3d, Ga 2p or Zn 2p shell and out of the cell, while the valence electrons relax, without spin, and the atoms and the other core electrons are held. That cost less the 1s level's depth is set against its mean over eight O, or two atoms of that metal, drawn at random from the perfect cell, and the difference is added to the initial-state shift. A defect's cell is aligned with the perfect one on the levels of the half of the atoms that lie furthest from the defect. The atoms described are any hydroxyl's O, the nearest metal to any H on metal and, where electrons are trapped, the nearby metal or pair of metals whose spheres gain most s electrons in r²SCAN. Beside an H, those must also match the metals that hold the electrons in our DFT code. If that leaves no O or no metal, the most changed one is added, which is that within 4 Å whose 1s level the defect moves most, up or down. In, Ga and Zn count as bonded to O within 2.65, 2.35 and 2.5 Å, and to H within 2.45, 2.2 and 2.25, and H to O within 1.3.", "film's_making": "The film is modelled by 7 cubic, periodic and stoichiometric cells of 168 atoms, with no surface and no hydrogen of their own. A learned potential cooled each from a melt, at 10 K/ps from 1,900 to 700 K, at no pressure. 1 more of this film's cells was dropped for beginning to crystallise. r²SCAN relaxed the cells to zero pressure, though a cube keeps a shear stress of about 1 GPa, and aged them: it put a vacancy (neutral, and +2) or a proton at each O, or a hydride beside each metal atom, relaxed, undid that and relaxed again, and kept any form that was over 0.04 eV lower with no O–O or metal–metal bond. A wider search can still find lower ones. A sputtered or ALD film isn't made so, and its structure may differ.", "known_errors": "An initial-state shift can have the wrong sign beside a defect: in our first 450 or so defects, r²SCAN's hole added 0.4 to 1.0 eV at a hydroxyl, and took 0.3 to 1.0 eV from a metal with trapped electrons, 0.2 ± 0.1 from a hydride's metal and 0.1 ± 0.2 from an O beside a vacancy. Beside a charged defect that was alone, with no free carriers, the shifts would be roughly 0.2 eV higher for each positive charge and lower for each negative one, which can be 100% of them, and that isn't added. The few drawn atoms leave the zero of the shifts with a hole unsure by about 0.04 eV, or 8% of a shift of 0.5 eV. In five defects' cells, a cutoff of 600 eV or four k-points moved r²SCAN's shifts by at most 0.01 eV, or 2% of their mean size. Between gases, such shifts were within about 5% of those of PySCF with all electrons, though each metal had only two or three gases. No larger cell was tried, and no second code has repeated a film.", "lab_check": "Against hydroxyls' measured O 1s shifts in eight crystalline hydroxides and oxyhydroxides, r²SCAN's were 14% (0.16 eV) off on average, mostly too small, which passes our bar of 25%. LAK's and HSE06's were 12% off. In amorphous InGaZnO₄, ZnGa₂O₄ and ZnAl₂O₄, seven separations of O 1s from a metal's line, less the same in that metal's own oxide, were 92% (0.23 eV) off in r²SCAN, which misses that bar, though the sources themselves scatter by 0.1 to 0.3 eV. The shifts of metal–metal bonds in GaSe and InSe had the right sign and were 33% too small, but are too few for a test. No shift at a vacancy or a hydride was checked.", "series": "XPS shifts: single H atoms in oxygen vacancies in amorphous In–Ga–Zn oxide (In:Ga:Zn = 3:1:2)", "cell": {"name": "cell 5, site 82", "atoms_with_no_defect": "In36 Ga12 Zn24 O96", "side_Å": 13.01, "film's_density_g/cm³": 6.19}, "charge": "−1", "hydrogen_is": "H on metal", "metals_about_the_vacant_site_in_the_perfect_film": "In3", "atoms_within_4_Å_of_the_defect_or_described_below,_by_their_numbers_in_this_cell,_xyz_in_Å": "the vacant site: 3.06 -3.12 0.33; H 167: 0.00 0.00 0.00; In 1: 2.14 -2.53 -0.69; In 13: -0.89 -1.24 -1.24; In 25: 1.47 0.56 1.24; In 0: 3.31 -1.83 2.09; Ga 39: 4.00 -5.05 -1.01; O 106: 3.95 -5.50 0.75; In 35: 2.07 -4.96 2.01; O 125: 3.19 -0.40 0.53; O 144: -0.08 -2.73 0.00; O 158: 3.36 -3.69 3.02; O 134: 2.70 -4.29 -2.16; O 112: 1.73 2.31 0.00; O 129: 1.19 -5.33 0.18; O 81: -0.01 1.84 2.25; O 109: -1.08 0.40 -2.70; O 95: 4.22 -1.93 -2.14; In 23: -0.17 2.97 0.48; O 163: -1.80 2.47 -0.64; O 93: 1.36 -1.00 2.68; O 133: 0.88 -1.93 -2.43; O 86: -2.92 -1.51 -0.30; Zn 54: -3.04 -0.45 1.23; O 113: 5.64 -4.40 -1.53; O 124: 2.61 0.47 -2.18; In 4: 6.12 -2.32 -1.22; O 127: -1.87 -0.97 2.82; Ga 40: -1.42 2.17 -2.43; Zn 51: -1.55 0.99 3.08; Zn 63: 2.08 2.32 -1.94; O 136: 5.24 -0.82 2.32; O 78: -3.00 1.39 1.81; O 118: 0.18 -4.05 2.59; Ga 42: -0.45 -4.52 -0.09; O 141: 0.27 2.96 -2.56", "about_this_form": ["A wider search in r²SCAN has since found a lower form at this site and charge.", "In r²SCAN this form's highest filled level lies over the conduction edge or within 0.3 eV of it, so in a larger cell the band may take its electrons.", "Its H is bonded as at charge +1, and metals nearby trap the two further electrons. Except in Ga-rich films with no In, such forms nearly always lie over their site's form at +1 in HSE06, even with the Fermi level at the conduction edge.", "The film doesn't go back once this defect is undone, so its changes include a lasting rearrangement."], "atoms": [{"line": "O 1s of atom 118", "is": "the most changed O within 4 Å", "neighbours_(and_how_many_O_each_metal_has)": "Zn at 1.98 Å (5 O), In at 2.06 Å (5 O), In at 2.18 Å (5 O)", "from_the_defect_Å": 3.78, "in_the_perfect_film": "Ga at 1.89 Å (4 O), Zn at 2.02 Å (5 O), In at 2.10 Å (5 O)", "moved_from_there_Å": 0.68, "initial-state_shift_in_r²SCAN_eV": -0.7, "of_which_the_change_from_the_perfect_film_eV": -0.62, "shift_with_the_hole_eV": {"r²SCAN": -0.89, "LAK": -0.92, "HSE06": -0.93}}, {"line": "In 3d of atom 13", "is": "the nearest metal to an H on metal", "neighbours": "O at 2.10, 2.20, 2.23, 2.24 and 2.25 Å; H at 1.96 Å; nearest metal Zn at 3.08 Å", "from_the_defect_Å": 1.96, "in_the_perfect_film": "O at 2.07, 2.19, 2.22, 2.23, 2.25 and 2.25 Å; nearest metal Zn at 3.05 Å", "moved_from_there_Å": 0.26, "initial-state_shift_in_r²SCAN_eV": 0.1, "of_which_the_change_from_the_perfect_film_eV": 0.37, "shift_with_the_hole_eV": {"r²SCAN": -0.08, "LAK": -0.07, "HSE06": -0.11}}, {"line": "In 3d of atom 1", "is": "a metal with a share of the trapped electrons", "neighbours": "O at 2.23, 2.34, 2.36 and 2.60 Å; nearest metal In at 3.09 Å", "from_the_defect_Å": 1.5, "in_the_perfect_film": "O at 2.14, 2.14, 2.15, 2.17, 2.29 and 2.37 Å; nearest metal Ga at 3.03 Å", "moved_from_there_Å": 0.99, "s_electrons_gained_in_r²SCAN": 0.23, "initial-state_shift_in_r²SCAN_eV": 0.53, "of_which_the_change_from_the_perfect_film_eV": 0.61, "shift_with_the_hole_eV": {"r²SCAN": -0.31, "LAK": -0.26, "HSE06": -0.43}}, {"line": "In 3d of atom 0", "is": "a metal with a share of the trapped electrons", "neighbours": "O at 2.08, 2.12, 2.19, 2.20 and 2.34 Å; nearest metal Ga at 3.07 Å", "from_the_defect_Å": 2.19, "in_the_perfect_film": "O at 2.07, 2.15, 2.18, 2.19, 2.19 and 2.39 Å; nearest metal Ga at 3.07 Å", "moved_from_there_Å": 0.11, "s_electrons_gained_in_r²SCAN": 0.05, "initial-state_shift_in_r²SCAN_eV": 0.27, "of_which_the_change_from_the_perfect_film_eV": 0.3, "shift_with_the_hole_eV": {"r²SCAN": -0.17, "LAK": -0.23, "HSE06": -0.23}}], "other_atoms_within_4_Å": {"columns": "the atom (and its neighbours), its distance from the defect in Å, its initial-state shift in r²SCAN, and the change in that from the perfect film, in eV", "rows": ["In 25 (5 O and 1 H, was 6 O) 2.00 -0.19 0.47", "Ga 39 (4 O) 2.53 0.44 0.49", "O 106 (In2Ga) 2.58 -0.10 0.20", "In 35 (5 O) 2.68 -0.23 -0.16", "O 125 (In2Zn, was In3Zn) 2.73 -0.29 -0.02", "O 144 (In2Ga, was In3) 2.73 -0.58 0.13", "O 158 (In2Ga) 2.77 0.03 0.09", "O 134 (In3GaZn, was In2GaZn) 2.77 0.38 0.34", "O 112 (In3Zn) 2.89 0.05 0.14", "O 129 (InGaZn) 2.90 -0.35 -0.01", "O 81 (In2Zn2) 2.91 0.06 -0.01", "O 109 (InGaZn) 2.93 -0.14 0.20", "O 95 (In3Ga) 2.97 0.31 -0.14", "In 23 (4 O) 3.01 0.17 0.09", "O 163 (In2Ga) 3.12 0.48 0.05", "O 93 (In3Zn) 3.17 0.00 0.07", "O 133 (In3Zn) 3.23 0.09 0.32", "O 86 (InZn3) 3.30 0.30 -0.06", "Zn 54 (4 O) 3.31 0.21 0.00", "O 113 (InGaZn) 3.43 0.03 0.18", "O 124 (InGaZn, was In2GaZn) 3.43 0.12 -0.40", "In 4 (5 O) 3.52 -0.06 -0.09", "O 127 (In2Zn2) 3.52 -0.06 -0.03", "Ga 40 (4 O) 3.55 0.10 0.11", "Zn 51 (4 O) 3.59 -0.11 0.05", "Zn 63 (4 O) 3.67 0.13 -0.07", "O 136 (In2Zn2) 3.75 0.41 -0.05", "O 78 (In2Zn2) 3.76 -0.11 0.04", "Ga 42 (4 O) 3.80 -0.31 -0.06", "O 141 (InGaZn) 3.92 0.00 -0.08"]}, "initial-state_shifts_in_r²SCAN_of_the_cell's_95_O": {"mean_change_from_the_perfect_film_of_the_21_within_4_Å_eV": 0.02, "greatest_eV": {"here": 1.11, "at_the_same_sites_in_the_perfect_film": 0.76}, "number_over_+0.8_eV": {"here": 1, "at_the_same_sites_in_the_perfect_film": 0}}, "rough_addition_to_the_shifts_beside_the_defect_if_it_were_alone,_with_no_background_or_free_carriers,_as_a_point_charge_in_the_film's_calculated_static_permittivity_eV": -0.19, "mean_seconds_for_one_hole_on_16_vCPUs,_with_the_last_two_starting_from_r²SCAN's_orbitals": {"the start in PBEsol": 260, "r²SCAN": 410, "LAK": 592, "HSE06": 2780}, "run_times": ["r²SCAN ground state, with core levels and field gradients, in VASP, 2 runs (168 atoms): 559 to 627 s each on 16 vCPUs (AMD EPYC, Intel Xeon).", "single points with a core hole in r²SCAN, then LAK, then HSE06, in VASP, 4 runs (168 atoms): 3,046 to 5,216 s each on 16 vCPUs (AMD EPYC, Intel Xeon).", "LAK ground state, with core levels and field gradients, in VASP (168 atoms): 955 s on 16 vCPUs (AMD EPYC).", "HSE06 ground state, with core levels and field gradients, in VASP (168 atoms): 2,712 s on 16 vCPUs (Intel Xeon)."]}